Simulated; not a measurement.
{"formula": "ThP2O7", "space_group": "Pa-3", "property": "surface energy and band edges", "of": {"face": "(1 0 0)", "termination": "O, with P at 1.43 Å beneath it as cut"}, "method": {"name": "r²SCAN on a slab", "program": "dft"}, "notes": ["The cut isn't flat, but goes round some atoms.", "The cut breaks 5.0 Th–O (2.30 Å) bonds per nm², for the two new faces together.", "The slab is bare and stoichiometric. A learned potential (PET-OMat) chose its cut and starting positions, from which r²SCAN relaxed it.", "The values leave out spin–orbit coupling.", "The remaining notes are on the crystal's structure and ground state.", "A real form can lie above another if it is made at high pressure or temperature. DFT can also misrank two forms, as r²SCAN puts rutile above anatase, and hcp Co above bcc.", "The gap in r²SCAN is typically 20 to 30% too narrow, by our tests."], "caution": "Some of these results are doubtful; see the notes after them.", "values": {"surface_energy_J_per_m2": null, "ionisation_energy_eV": null, "electron_affinity_eV": null}, "structure": {"cell": {"a": 8.983}, "sites": [["Th", "4a", 0, 0, 0], ["P", "8c", 0.3988, 0.3988, 0.3988], ["O", "4b", 0.5, 0.5, 0.5], ["O", "24d", 0.0557, 0.7392, 0.4291]], "relaxed_in": "r²SCAN", "starting_structure": "a calculated one from the Materials Project", "slab": {"atoms": 80, "thickness_A": 18.0, "surface_cell": {"a": 8.98, "b": 8.98, "gamma": 90.0}}}, "ground_state": {"method": "r²SCAN", "program": "dft", "energy_above_hull_meV_per_atom": 19, "magnetic_order": "none"}, "notes_on_the_results": {"notes": ["More than 3.5 Å below the face, neighbouring atoms move 0.5 Å against each other as the slab relaxes, so it may no longer be a piece of this crystal. So its figures are unreliable, and none is given as a value.", "The remaining notes are on the crystal's structure and ground state.", "Another structure of this formula, one built by analogy with a form of UP₂O₇, in space group P2_12_12_1, lies 7 meV per atom below the crystal."], "on_the_method": {"known_error": "None applies, since it gives no value."}}, "run_times": {"this_property": ["The learned potential PET-OMat, first guess at the structure, which DFT may not use (40 atoms): 11 s on 4 vCPUs (AMD EPYC).", "The learned potential PET-OMat, screening and relaxations of candidate slabs, 3 runs: from 11 min (at most 200 atoms, 1 face) to 15 min (at most 128 atoms, 6 faces) on 16 vCPUs, summing to 38 min.", "r²SCAN relaxation in a fixed cell, 3 runs (cell with vacuum): from 34 s (80 atoms, 4 k-points, 8 steps) to 3.9 min (200 atoms, 2 k-points, 10 steps) on 16 vCPUs (AMD EPYC), summing to 6.8 min.", "r²SCAN single point, 3 runs: from 13 s (40 atoms, 3×3×3 k-mesh) to 64 s (80 atoms, 9 k-points, cell with vacuum) on 4 vCPUs (AMD EPYC), summing to 1.7 min.", "r²SCAN single point, 3 runs (cell with vacuum): from 49 s (120 atoms, 2 k-points) to 2.3 min (200 atoms, 3 k-points) on 16 vCPUs (AMD EPYC), summing to 4.0 min.", "r²SCAN single point with band energies (200 atoms, 3 k-points, bands at 11 k-points, cell with vacuum): 4.9 min on 16 vCPUs (AMD EPYC).", "r²SCAN single point with band energies (40 atoms, 3×3×3 k-mesh, bands at 1 k-point): 19 s on 4 vCPUs (AMD EPYC).", "HSE06 single point with band energies (40 atoms, 3×3×3 k-mesh, bands at 2 k-points): 33 s on 32 vCPUs (AMD EPYC).", "HSE06 single point (120 atoms, 2 k-points, cell with vacuum): 3.2 min on 16 vCPUs (AMD EPYC).", "Together these used 16 vCPU-hours.", "These runs were for 2 cuts of its faces together."]}}